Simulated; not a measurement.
{"step": "NH3* + Br* → NH2* + HBr*", "face": "tetragonal MoSi₂(110)", "about": "Part of a network of reactions for the thermal atomic layer deposition of MoSi2 on itself. The slab was cut from the crystal at rev-vdW-DF2's lattice (a = 3.215, c = 7.867 Å), and is 6.8 Å thick, with its lowest 50% of atoms held and Mo and Si outermost. In rev-vdW-DF2 its surface energy is 8% above that of the lowest face that was tried, (112), at chemical potentials midway between those of the film's equilibria with its two neighbouring solids. In rev-vdW-DF2's tests of this slab with Cl, CO and an adatom, a finer k-mesh than the energies' moved an energy of adsorption by up to 0.005 eV (0.2%), a wider cell (where the site was the same) by 0.007 eV (0.3%), and more held layers by 0.04 eV (2.1%), where the percentages are of those energies' mean size. The film is taken to be this form of the crystal, though it may grow in another, or be amorphous.", "method": "Plane-wave PAW DFT in our DFT code. rev-vdW-DF2 made the structures and vibrations, from starts that learned potentials proposed, and r²SCAN+rVV10, optB88-vdW and RPBE are single points on those structures. optB88-vdW is close kin to rev-vdW-DF2, so their agreement shows little, and RPBE has no dispersion, so it binds large fragments too weakly. A star marks what is adsorbed. Each fragment is alone in its cell on a clean face, where a film that grows is crowded and rough. Energies are electronic, with no zero-point energy unless they say so. The slab is Mo28Si56, with its lowest 42 atoms held, in a cell of 1.25 nm² by 22.5 Å, with a dipole correction. Its k-mesh is 2×2 shifted for structures and 3×3 for energies, which are extrapolated from a Gaussian smearing of 0.2 eV. Each energy had a search for lower electronic states. rev-vdW-DF2's also tested for a magnet, and the other methods have spin only where it found one. Wavenumbers are with the slab held still, so by the reduced mass the stretch of a bond to one of its atoms is too low, by up to about half where that atom is much the lighter. Reactants and products are each at their lowest found, and apart, from runs that aren't among those timed here. Atoms count as bonded within 1.22 times the sum of their covalent radii plus 0.1 Å, and hollows of different stacking aren't told apart.", "search": "The learned potential PET-MAD began 18 scans and 40 guesses with the bonds half made, and refined the lowest, which it also tried at 24 other places. Another learned potential climbed from 32 copies of the lowest tops. DFT tried 2 of the lowest paths, and a lower one may exist. Moves between sites and conformers are taken to be faster than the step. One calculator jumped between all these structures, which is the likely cause of any warning on its trajectory's energy.", "known_errors": ["Against 15 barriers of small molecules on Ru, Rh, Ir and NiAl, derived from measurements (three are those of functionals that match molecular beams, one of them RPBE), the mean absolute error was 0.41 eV (46% of the mean size) in rev-vdW-DF2, 0.50 (55%) in r²SCAN+rVV10, 0.35 (39%) in optB88-vdW and 0.16 (18%) in RPBE. On average rev-vdW-DF2 put the 7 from the gas 0.56 eV (77%) too low, the 5 splittings on the surface 0.29 eV (31%) too low and the 3 recombinations 0.28 eV (22%) too high. In rev-vdW-DF2, 29 differences between them of over 0.2 eV (0.87 on average) were 58% off, and 86% had the right sign. So rev-vdW-DF2 missed our pass mark (0.2 eV and 25%, with differences under 50% off and 85% right in sign). RPBE met it. Trends between faces are barely tested. No measured case had a halogen, a precursor or a large ligand, or was on Mo or a silicide.", "A random 162 steps were searched again on PET-MAD alone, about three times as hard and from another seed. In rev-vdW-DF2 its top was over 0.1 eV lower (about 14% of a typical barrier) in 24, and that much higher in 11. Only 10 of the lower ones were converged saddles that lead to the products, and those were at most 0.5 eV lower.", "As a test of the program alone, VASP made r²SCAN+rVV10 single points on the same structures for 1099 steps of smaller fragments without spin. Its barriers differed from our DFT code's by a mean 0.004 eV (0.6% of their mean size), and by at most 0.03."], "outcome": "The top is a saddle that was converged on DFT's forces, with a negative curvature along its mode. DFT relaxations from its two sides gave the structures before and after it. Those could stop at 0.05 eV/Å, so either may be a shelf and no true minimum.", "top_above_the_reactants_eV": {"rev-vdW-DF2": 1.63, "r²SCAN+rVV10": 1.68, "optB88-vdW": 1.68, "RPBE": 1.78, "range": "0.15 eV, 9% of their mean size (0.05 eV without RPBE)"}, "reaction_energy_eV": {"rev-vdW-DF2": 1.33, "r²SCAN+rVV10": 1.38, "optB88-vdW": 1.36, "RPBE": 1.45, "range": "0.12 eV, 9% of their mean size (0.05 eV without RPBE)", "signs": "agree"}, "rates": {"about": "By transition-state theory, at kT/h over the highest in free energy of the top and the two sides, with no tunnelling, diffusion or count of equivalent paths. Where two fragments meet, a constant is per site, and is to be multiplied by both coverages. The adsorbate's atoms vibrate harmonically on a rigid slab, with imaginary modes and those under 50 cm⁻¹ raised to that, which understates the entropy of what is loosely bound.", "°C": [200, 300, 400], "forward": {"rev-vdW-DF2_zero_point_change_to_the_top_eV": -0.17, "rev-vdW-DF2_prefactor_over_the_top_at_300_°C_per_s": "4.9e+11", "log10_rate_constant_per_s": {"rev-vdW-DF2": [-3.9, -1.2, 0.7], "r²SCAN+rVV10": [-4.3, -1.5, 0.4], "optB88-vdW": [-4.4, -1.6, 0.4], "RPBE": [-5.5, -2.5, -0.4], "range": [1.6, 1.3, 1.1], "range_without_RPBE": [0.5, 0.4, 0.3]}}, "backward": {"rev-vdW-DF2_zero_point_change_to_the_top_eV": -0.04, "rev-vdW-DF2_prefactor_over_the_top_at_300_°C_per_s": "2.4e+12", "log10_rate_constant_per_s": {"rev-vdW-DF2": [9.5, 10.0, 10.4], "r²SCAN+rVV10": [9.7, 10.1, 10.5], "optB88-vdW": [9.4, 9.9, 10.3], "RPBE": [9.3, 9.8, 10.2], "range": [0.4, 0.3, 0.3], "range_without_RPBE": [0.3, 0.2, 0.2]}}}, "in_rev-vdW-DF2": {"apart": {"NH3*": "N to 1 Mo", "Br*": "Br to 1 Mo", "HBr*": "Br to 1 Mo", "NH2*": "N to 1 Mo and 1 Si"}, "along_the_path": {"before": {"eV_against_the_top_on_the_structures_mesh": -1.2, "parting_N1–H2_Å": 1.05, "forming_H2–Br5_Å": 2.25, "bonded": "N to 1 Si; Br to 1 Mo"}, "top": {"eV_against_the_top_on_the_structures_mesh": 0.0, "parting_N1–H2_Å": 1.71, "forming_H2–Br5_Å": 1.53, "bonded": "N to 1 Mo and 1 Si; Br to 1 Mo"}, "after": {"eV_against_the_top_on_the_structures_mesh": -0.19, "parting_N1–H2_Å": 2.98, "forming_H2–Br5_Å": 1.46, "bonded": "N to 1 Mo and 1 Si; Br to 1 Mo"}}, "at_the_top": {"bonds_to_the_slab_Å": {"N1–Si(s)": [1.9], "N1–Mo(s)": [2.52], "Br5–Mo(s)": [2.77]}, "own_bonds_Å": {"N1–H3": 1.03, "N1–H4": 1.03, "H2–Br5": 1.53}, "bader_charge_e": -0.67, "bader_charges_e": {"N1": -1.39, "H2": 0.25, "H3": 0.38, "H4": 0.37, "Br5": -0.28}, "work_function_eV": {"clean": 4.45, "with_it": 4.09}, "d_band_centre_of_the_bonded_atoms_when_clean_eV": -0.11, "largest_move_of_a_slab_atom_Å": 0.15, "wavenumbers_cm-1": "358i 45 77 108 216 368 441 580 695 716 897 1451 1546 3288 3409", "structure_Å": "N1 0.00 0.00 1.78; H2 0.40 1.49 2.51; H3 0.91 -0.23 2.20; H4 -0.78 -0.39 2.32; Br5 1.14 2.81 2.70; Si(s) -0.34 0.88 0.13; Mo(s) 0.49 -1.65 -0.06; Mo(s) 1.39 2.81 -0.07"}}, "run_times": ["a search for a fragment's poses with the learned potential PET-MAD (88 atoms): 115 s on 16 vCPUs (AMD EPYC).", "a search for a step's saddles with the learned potential PET-MAD (89 atoms): 1,829 s on 16 vCPUs (AMD EPYC).", "rev-vdW-DF2 search for a saddle and its ends in our DFT code, with the learned potential PET-MAD choosing the steps (89 atoms): 683 s on 16 vCPUs (Intel Xeon).", "rev-vdW-DF2 relaxation of a slab in our DFT code (84 atoms): 23 s on 16 vCPUs (AMD EPYC).", "rev-vdW-DF2 single point on a slab in our DFT code, with a search for lower electronic states, 3 runs (84 to 89 atoms): 35 to 324 s each on 16 vCPUs (AMD EPYC, Intel Xeon).", "r²SCAN+rVV10 single point on a slab in our DFT code, with a search for lower electronic states, 2 runs (84 to 89 atoms): 101 to 251 s each on 16 vCPUs (AMD EPYC, Intel Xeon).", "optB88-vdW single point on a slab in our DFT code, with a search for lower electronic states, 2 runs (84 to 89 atoms): 39 to 63 s each on 16 vCPUs (AMD EPYC, Intel Xeon).", "RPBE single point on a slab in our DFT code, with a search for lower electronic states, 2 runs (84 to 89 atoms): 39 to 101 s each on 16 vCPUs (Intel Xeon).", "searches for saddles and their ends with a learned potential, and not DFT (89 atoms): 23 s on one shared H100.", "rev-vdW-DF2 force constants of an adsorbate by finite differences in our DFT code (89 atoms): 809 s on 16 vCPUs (Intel Xeon)."]}